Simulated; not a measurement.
{"formula": "Ti2GeO6", "space_group": "Ibam", "property": "Seebeck coefficient against doping and temperature", "of": {"carriers": "holes"}, "method": {"name": "Boltzmann equation at a constant relaxation time, on HSE06's bands with spin–orbit coupling, as our own script fitted them to its levels and r²SCAN's", "program": "The DFT code and BoltzTraP2 26.3.1", "known_error": "In our only tests with gaps over 1 eV in r²SCAN, on three oxides and TiCoSb, whose gaps reach 2.2 eV, it fell short of all 14 measured coefficients, typically by a third."}, "notes": ["BoltzTraP2 interpolated the bands from 115 k-points that symmetry leaves distinct, and misses further points near the edges by about 2 meV.", "Each mass is that of one parabolic band with as many holes and the same conductivity or Seebeck coefficient.", "The values without an axis are for grains of all orientations side by side.", "While one sign of carrier conducts, the coefficient depends on how the relaxation time changes with energy, and not on its length. The second set of values has scattering in proportion to the density of states, which in doped crystals missed measurements by more, nearly always falling short, and sometimes had the wrong sign.", "Doping only moves the Fermi level in the static crystal's bands, which is crude at 10²¹ per cm³. Phonon drag and polarons are left out, and whether the crystal can be so doped or so heated isn't calculated.", "The remaining notes are on the crystal's structure and ground state.", "In a wide-gap oxide of Ti, V, Nb, Ta, Mo or W, the gap in r²SCAN is typically 0 to 15% below the measured edge of absorption, by our tests."], "caution": "Some of these results are doubtful; see the notes after them.", "structure": {"cell": {"a": 5.346, "b": 11.778, "c": 9.852}, "sites": [["Ti", "8j", 0.2305, 0.335, 0], ["Ge", "4a", 0, 0, 0.25], ["O", "8j", 0.0996, 0.7023, 0], ["O", "16k", 0.1903, 0.0852, 0.3502]], "relaxed_in": "r²SCAN", "starting_structure": "a calculated one from the Alexandria database"}, "values": {"net_doping_per_cm3": [1e+18, 1e+19, 1e+20, 1e+21], "seebeck_coefficient_microvolt_per_K": {"300 K": [731, 533, 336, 154], "600 K": [809, 610, 412, 217], "900 K": [848, 650, 452, 255]}, "seebeck_coefficient_with_scattering_by_density_of_states_microvolt_per_K": {"300 K": [667, 469, 272, 90], "600 K": [764, 566, 368, 178], "900 K": [820, 622, 424, 230]}, "seebeck_coefficient_by_axis_microvolt_per_K": {"a": {"300 K": [752, 554, 357, 170], "600 K": [816, 618, 420, 222], "900 K": [852, 654, 455, 257]}, "b": {"300 K": [738, 540, 344, 164], "600 K": [820, 622, 424, 229], "900 K": [858, 660, 461, 264]}, "c": {"300 K": [719, 521, 324, 138], "600 K": [794, 596, 398, 202], "900 K": [835, 637, 439, 242]}}, "conductivity_over_relaxation_time_1e18_per_ohm_m_s": {"300 K": [0.0056, 0.056, 0.55, 4.6], "600 K": [0.0034, 0.034, 0.34, 3.1], "900 K": [0.0025, 0.025, 0.25, 2.4]}, "conductivity_over_relaxation_time_by_axis_1e18_per_ohm_m_s": {"a": {"300 K": [0.0018, 0.018, 0.18, 1.6], "600 K": [0.0012, 0.012, 0.12, 1.1], "900 K": [0.00093, 0.0093, 0.092, 0.88]}, "b": {"300 K": [0.0072, 0.072, 0.71, 6.1], "600 K": [0.0047, 0.047, 0.47, 4.4], "900 K": [0.0037, 0.037, 0.37, 3.5]}, "c": {"300 K": [0.0077, 0.077, 0.75, 6.1], "600 K": [0.0042, 0.042, 0.41, 3.7], "900 K": [0.0029, 0.029, 0.29, 2.7]}}, "fermi_level_below_the_valence_band_top_eV": {"300 K": [-0.16, -0.1, -0.04, 0.03], "600 K": [-0.39, -0.27, -0.15, -0.02], "900 K": [-0.63, -0.45, -0.27, -0.09]}, "conductivity_mass_in_electron_masses": {"300 K": [5.1, 5.1, 5.2, 6.1], "600 K": [8.3, 8.3, 8.4, 9.2], "900 K": [11, 11, 11, 12]}, "seebeck_mass_in_electron_masses": {"300 K": [6.3, 6.3, 6.3, 6.3], "600 K": [5.8, 5.8, 5.7, 5.6], "900 K": [5.2, 5.2, 5.2, 5.1]}, "highest_power_factor_over_relaxation_time_1e10_W_per_m_K2_s": {"300 K": 11, "600 K": 14, "900 K": 15}, "doping_at_that_power_factor_per_cm3": {"300 K": 8e+20, "600 K": 1e+21, "900 K": 1e+21}, "seebeck_coefficient_at_that_power_factor_microvolt_per_K": {"300 K": 170, "600 K": 217, "900 K": 255}, "gap_of_these_bands_eV": 5.67}, "ground_state": {"method": "r²SCAN", "program": "dft", "energy_above_hull_meV_per_atom": 119, "magnetic_order": "none"}, "notes_on_the_results": {"notes": ["The holes are so heavy that they may hop rather than move in bands, which the calculation assumes.", "The bands are r²SCAN's, corrected by a fit to HSE06's own levels at 36 k-points. Near the edges the fit misses a point that is left out of it by about 4 meV, on average.", "The bands have a gap of 5.67 eV, against a gap of 4.43 eV in r²SCAN with spin–orbit coupling.", "Within 0.3 eV of their top, the valence bands have maxima at the zone-boundary point k = (0, 1, 0) (one valley), at the zone-boundary point k = (0, 1, 0) (one valley, 0.06 eV lower) and at a point near k = (0.5, 0.5, 0.5) (2 valleys, 0.23 eV lower). Here k is in the reciprocal axes of the conventional cell. Valleys with a barrier of under 15 meV between them count as one.", "The highest power factor is sought among the dopings of 10¹⁷ to 10²¹ per cm³ that give the coefficient the carriers' own sign, and leave the Fermi level within 0.5 eV of the gap. At 600 and 900 K it is still rising at one of those limits.", "The remaining notes are on the crystal's structure and ground state.", "The crystal's relaxation began in space group C2/c with 18 atoms in the primitive cell, and ended within 0.03 Å of the higher symmetry of space group Ibam."]}, "run_times": {"this_property": ["r²SCAN+SOC single point with band energies, 5 runs (18 atoms, 36 k-points): from 13 s (bands at 6 k-points) to 35 s (bands at 50 k-points) on 16 vCPUs (AMD EPYC), summing to 2.2 min.", "Gaussian-process model of a hybrid's correction to the bands, 3 runs: 2 s each on 4 vCPUs (AMD EPYC), summing to 6 s.", "HSE06+SOC single point with band energies, 2 runs (18 atoms, 12 k-points, light settings): 2.3 min (bands at 12 k-points) and 2.6 min (bands at 18 k-points) on 16 vCPUs (AMD EPYC).", "BoltzTraP2, band interpolation and Boltzmann transport (18 atoms, 22 bands, 115 irreducible k-points): 5 s on 4 vCPUs (AMD EPYC).", "BoltzTraP2, band interpolation and search for valleys (18 atoms, 22 bands, 115 irreducible k-points): 3 s on 4 vCPUs (AMD EPYC).", "Together these used 1.9 vCPU-hours."]}}